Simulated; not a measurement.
{"formula": "LaCoIr2Al4", "space_group": "R-3m", "property": "magnetic moments under pressure", "method": {"name": "r²SCAN, from cells of slightly less and more volume with the shape and atoms relaxed, at 0 K", "program": "dft", "known_error": "In our tests of r²SCAN on three strongly magnetic metals, the net moment's fall with pressure was within 12% of the measured one in two of them, but three times too small in YFe₂, and in 29 crystals whose d ln m/d ln V was 1 or more, another meta-GGA found no magnetic order in half, and typically differed by a factor of two in the rest."}, "notes": ["The values leave out spin–orbit coupling.", "The remaining notes are on the crystal's structure and ground state.", "r²SCAN puts the magnetic metals Cr, Fe and Co too low in energy beside many of their compounds, so one that has been made can seem unstable, most of all where that element is among its competing phases."], "caution": "The crystal's structure or ground state is in some doubt; see the notes after the results.", "structure": {"cell": {"a": 4.171, "c": 26.935}, "sites": [["La", "3a", 0, 0, 0], ["Co", "3b", 0, 0, 0.5], ["Ir", "6c", 0, 0, 0.2299], ["Al", "6c", 0, 0, 0.1354], ["Al", "6c", 0, 0, 0.4114]], "relaxed_in": "r²SCAN", "starting_structure": "a calculated one from the Alexandria database"}, "values": {"log_moment_slope_with_log_volume": 9.0, "hydrostatic_bulk_modulus_GPa": 118}, "ground_state": {"method": "r²SCAN", "program": "dft", "energy_above_hull_meV_per_atom": 53, "magnetic_order": "antiferromagnetic"}, "notes_on_the_results": {"notes": ["With 2% less and more volume (steps of 0.02 in ln V), and the shape and atoms relaxed, in the same magnetic order, the pressure changes by +2.48 and −2.25 GPa, which is a bulk modulus of 118 GPa. Each 1% of volume changes a by 0.24% and c by 0.52%.", "The integral of the spin density's size, which is 0.11 μB per atom, changes by −18.21% when squeezed and by +17.79% when stretched, so d ln m/d ln V is 9.00.", "The remaining notes are on the crystal's structure and ground state.", "DFT often gives a metal weak moments that the real one lacks, so this one's may not be real."]}, "run_times": {"this_property": ["r²SCAN relaxation in a fixed cell, 5 runs (16 atoms, 361 k-points, spin-polarised): from 20 s (3 steps) to 49 s (2 steps) on 16 vCPUs, summing to 2.6 min."]}}